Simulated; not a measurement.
{"formula": "K2Er2NpSe6", "space_group": "C2/m", "property": "band gap", "method": {"name": "HSE06, without phonons or spin–orbit coupling", "program": "Our DFT code (and our DFT code for the ground state's spin–orbit coupling)", "known_error": "We have no test on such magnets, and in our tests on four magnetic dioxides of actinides HSE06 missed the measured gap by 0.3 eV on average."}, "notes": ["Whether the gap is direct is judged in the zone of the magnetic cell, which is twice as large as the crystal's primitive cell and folds its bands.", "Real 4f levels can lie within the gap, and absorb light below it.", "Spin–orbit coupling, which is left out, splits a partly filled f shell, and may change this gap markedly.", "The remaining notes are on the crystal's structure and ground state.", "Er is calculated as trivalent, with its 4f electrons held in the core, so their moment and levels are left out. Its PAW file is pslibrary's, regenerated with an added f projector that was set by agreement with VASP.", "A partly filled 5f shell has several states in r²SCAN, and a calculation can end in one that is up to 0.1 eV per atom above the lowest, with another gap and another ranking of the magnetic orders.", "The ground state's moments on neptunium are the spins alone, without the orbital moments that spin–orbit coupling brings. The real moments on neptunium, and their order, may be quite different, or they may vanish.", "r²SCAN puts the filled 5f levels of neptunium too high and the empty ones too low, so the real gap may be much wider than r²SCAN's.", "r²SCAN+rVV10 can choose the wrong magnetic order, or give one to a crystal that really has none."], "structure": {"cell": {"a": 7.103, "b": 12.312, "c": 8.036, "beta": 107.26}, "sites": [["K", "4g", 0, 0.1676, 0], ["Er", "4h", 0, 0.3334, 0.5], ["Np", "2c", 0, 0, 0.5], ["Se", "4i", 0.2647, 0, 0.2972], ["Se", "8j", 0.2344, 0.1662, 0.703]], "relaxed_in": "r²SCAN+rVV10", "starting_structure": "a calculated one from the Alexandria database"}, "values": {"band_gap_eV": 2.42, "gap_type": "indirect", "least_direct_gap_eV": 2.54, "band_gap_with_spin_orbit_eV": null}, "ground_state": {"method": "r²SCAN+rVV10", "program": "Our DFT code, and our DFT code for spin–orbit coupling", "energy_above_hull_meV_per_atom": 20, "band_gap_eV": 1.46, "band_gap_with_spin_orbit_eV": 1.29, "magnetic_order_without_4f_moments": "antiferromagnetic"}, "notes_on_the_results": {"notes": ["HSE06 with spin–orbit coupling isn't set up here for magnets. The change that the coupling makes in r²SCAN+rVV10 would leave a gap of 2.25 eV, but what it does to this partly filled shell there needn't hold in HSE06.", "The remaining notes are on the crystal's structure and ground state.", "The spins lie 7.1 Å or more apart and hardly couple, so they would be paramagnetic at all but the lowest temperatures.", "The earlier builds can't add it with PAW files that hold 4f electrons in the core. The runs started from the ground state's moments, but not from its filling of the f orbitals, and may have ended in another. The two runs' gaps are 1.36 eV with the coupling and 1.53 eV without it, and the gap that is given adds that change to the ground state's own. The run with the coupling was started afresh, and also from the state without it. The starts ended within 0.1 meV per atom of each other, and the first is given."]}, "run_times": {"this_property": ["Our DFT code, HSE06 single point with band energies, 2 runs (22 atoms, 18 k-points, bands at 7 k-points, spin-polarised): 28 to 30 min each on 32 vCPUs (Intel Xeon).", "Our DFT code, PBEsol+U single point, 2 runs (22 atoms, 4 k-points, spin-polarised): 24 s to 1.8 min each on 4 vCPUs (Intel Xeon).", "Our DFT code, PBEsol+U search for the lowest filling of the orbitals (22 atoms, 4 k-points, spin-polarised, light settings): 3.6 min on 4 vCPUs (Intel Xeon).", "Together these used 31 vCPU-hours."]}}